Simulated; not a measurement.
{"formula": "SrCr(AsO4)2", "space_group": "C2/m", "property": "phonon spectrum", "method": {"name": "harmonic phonons by finite displacements in r²SCAN+U", "program": "Our DFT code for the forces and phonopy 4.13 for the interpolation, with our own scripts for the force constants and sums", "known_error": "In our tests of r²SCAN, 11 of 136 crystals with a measured structure had an imaginary mode, and in 7 crystals whose lowest mode was at 20i to 73i cm⁻¹, VASP's lay within 9 cm⁻¹ of it."}, "notes": ["The force constants are from frozen waves at 8 distinct wavevectors, on a superlattice that is at least 9 Å across.", "Its magnetic state has less symmetry than its space group, as has any distortion that comes with it, which can split modes, and where it makes two kinds of one named point, the softer is listed.", "The LO–TO splitting is from Born charges and ε∞ found by perturbation theory in our DFT code with PBEsol+U, on the crystal as relaxed in PBEsol+U, with a U of 2.8 eV on Cr, so the longitudinal modes and the highest frequency are less sure than the rest.", "The optical frequencies at Γ are without the shift of the longitudinal modes.", "The zone's boundary is listed only where a wave doubles the cell.", "The dispersion's lines are in the reciprocal axes of the conventional cell, and run from Γ up to the wave that doubles the primitive cell. A point with * is interpolated, which is least sure for the lowest branches, and can make a real mode imaginary. At ζ = 0 the longitudinal modes have their shift for that direction. On a superlattice under 10 Å across, a low mode with * can be off by half or more, as one was in our test of HfVGe. The moments make some equivalent directions unlike. Each line is only one of those, and its indices don't say which.", "A negative frequency is an imaginary one.", "Wavevectors q are in the reciprocal axes of the conventional cell.", "The remaining notes are on the crystal's structure and ground state.", "r²SCAN+U can choose the wrong magnetic order, or give one to a crystal that really has none."], "caution": "Some of these results are doubtful; see the notes after them.", "values": {"has_imaginary_modes": true, "most_imaginary_frequency_cm-1": -57, "most_imaginary_at": "q = (0, 0, 1/2)", "highest_frequency_cm-1": 924, "optical_frequencies_at_gamma_cm-1": [-5, 102, 120, 139, 148, 164, 165, 196, 226, 231, 251, 288, 308, 317, 338, 354, 362, 368, 389, 428, 430, 456, 490, 541, 557, 734, 735, 751, 769, 831, 875, 886, 919], "highest_longitudinal_frequency_at_gamma_cm-1": 921, "frequencies_at_zone_boundary_cm-1": {"q = (0, 0, 1/2)": [-57, 57, 69, 83, 89, 95, 118, 163, 164, 183, 199, 213, 245, 261, 292, 294, 311, 344, 361, 362, 368, 387, 427, 429, 458, 507, 541, 595, 734, 738, 751, 769, 866, 874, 920, 921], "q = (1, 0, 1/2)": [-51, 83, 100, 116, 133, 135, 145, 150, 150, 176, 198, 231, 234, 249, 265, 282, 283, 299, 316, 361, 374, 432, 441, 453, 471, 508, 522, 601, 729, 750, 752, 846, 847, 887, 888, 900], "q = (1, 0, 0)": [11, 66, 92, 106, 128, 133, 144, 145, 159, 185, 195, 226, 228, 255, 279, 284, 288, 299, 300, 362, 373, 430, 442, 465, 471, 506, 523, 595, 727, 750, 752, 848, 848, 886, 889, 899], "q = (1/2, 1/2, 0)": [20, 67, 90, 111, 114, 134, 148, 166, 173, 227, 236, 240, 252, 263, 269, 273, 282, 312, 333, 363, 376, 392, 423, 474, 484, 501, 504, 574, 723, 763, 786, 833, 844, 891, 893, 908], "q = (1/2, 1/2, 1/2)": [69, 71, 77, 108, 122, 135, 154, 157, 174, 216, 224, 247, 255, 260, 274, 275, 283, 311, 328, 364, 375, 393, 425, 459, 473, 514, 516, 572, 723, 764, 788, 832, 839, 881, 901, 908]}, "dispersion_cm-1": {"(ζ, 0, 0)": {"ζ = 0": [-4, 0, 0, 0, 104, 120, 139, 148, 164, 165, 196, 231, 232, 251, 307, 314, 317, 346, 361, 368, 383, 389, 428, 430, 456, 516, 541, 570, 735, 751, 769, 831, 850, 875, 895, 919], "ζ = 1/2*": [17, 64, 65, 82, 109, 112, 147, 153, 153, 166, 189, 221, 252, 261, 270, 293, 303, 329, 333, 356, 388, 406, 439, 455, 465, 487, 542, 589, 738, 744, 755, 844, 848, 882, 892, 913], "ζ = 1": [11, 66, 92, 106, 128, 133, 144, 145, 159, 185, 195, 226, 228, 255, 279, 284, 288, 299, 300, 362, 373, 430, 442, 465, 471, 506, 523, 595, 727, 750, 752, 848, 848, 886, 889, 899]}, "(0, ζ, 0)": {"ζ = 0": [0, 0, 0, 74, 102, 120, 139, 153, 164, 165, 196, 226, 231, 251, 288, 317, 338, 354, 361, 368, 389, 394, 428, 430, 466, 490, 541, 557, 734, 735, 769, 831, 867, 875, 886, 919], "ζ = 1/2*": [11, 65, 103, 118, 121, 124, 155, 166, 176, 223, 225, 241, 246, 257, 259, 290, 305, 307, 338, 362, 368, 390, 433, 468, 477, 497, 526, 561, 725, 758, 786, 823, 857, 887, 891, 905], "ζ = 2/3*": [-31, 53, 118, 121, 127, 130, 158, 162, 186, 207, 207, 220, 242, 258, 260, 299, 300, 307, 320, 353, 363, 404, 437, 472, 480, 498, 523, 577, 724, 756, 776, 833, 854, 889, 892, 897], "ζ = 1": [11, 66, 92, 106, 128, 133, 144, 145, 159, 185, 195, 226, 228, 255, 279, 284, 288, 299, 300, 362, 373, 430, 442, 465, 471, 506, 523, 595, 727, 750, 752, 848, 848, 886, 889, 899]}, "(0, 0, ζ)": {"ζ = 0": [-5, 0, 0, 0, 102, 120, 139, 148, 165, 192, 196, 228, 231, 251, 289, 308, 317, 344, 356, 362, 368, 389, 428, 430, 456, 505, 541, 591, 735, 737, 751, 769, 863, 875, 917, 919], "ζ = 1/4*": [-42, 35, 41, 56, 95, 114, 132, 149, 169, 187, 198, 221, 237, 257, 288, 308, 309, 344, 359, 361, 368, 388, 427, 429, 457, 506, 541, 593, 735, 737, 751, 769, 864, 875, 918, 920], "ζ = 1/2": [-57, 57, 69, 83, 89, 95, 118, 163, 164, 183, 199, 213, 245, 261, 292, 294, 311, 344, 361, 362, 368, 387, 427, 429, 458, 507, 541, 595, 734, 738, 751, 769, 866, 874, 920, 921]}}, "density_of_states": {"bin_width_cm-1": 50, "percent_of_modes": [2, 6, 10, 9, 7, 10, 7, 7, 5, 7, 3, 3, 0, 0, 4, 5, 4, 7, 3], "percent_imaginary": 0.7}, "mean_frequency_cm-1": null, "zero_point_energy_meV_per_atom": null, "vibrational_entropy_J_per_K_mol_atoms": null, "isochoric_heat_capacity_J_per_K_mol_atoms": null}, "structure": {"cell": {"a": 7.956, "b": 5.403, "c": 7.424, "beta": 94.3}, "sites": [["Sr", "2a", 0, 0, 0], ["Cr", "2c", 0, 0, 0.5], ["As", "4i", 0.3734, 0, 0.7107], ["O", "4i", 0.2313, 0, 0.5265], ["O", "4i", 0.3058, 0, 0.9159], ["O", "8j", 0.0057, 0.2426, 0.307]], "relaxed_in": "r²SCAN+U (U = 1 eV on Cr)", "starting_structure": "a calculated one from the Alexandria database"}, "ground_state": {"method": "r²SCAN+U", "program": "our DFT code", "energy_above_hull_meV_per_atom": 50, "magnetic_order": "antiferromagnetic"}, "notes_on_the_results": {"notes": ["There are imaginary modes at 3 of the 8 wavevectors that were calculated. The lowest calculated mode is 57i cm⁻¹ at q = (0, 0, 1/2). It has 53% of its kinetic energy on Sr and 47% on O, and moves the atoms mostly along b. O moves furthest. So the crystal would distort at 0 K, unless zero-point motion prevents it. Heat can make such a structure stable, which harmonic phonons can't show.", "The sums over the modes don't count as values, since they need every mode to be real. With every imaginary mode, which is 0.7% of all, taken as a real one of the same size, the sums over the zone give a mean frequency of 399 cm⁻¹, a zero-point energy of 74.2 meV per atom, and at 298 K an entropy of 19.9 and a heat capacity of 18.0 J/(K·mol of atoms). The lowest gap in the spectrum runs from 601 to 723 cm⁻¹.", "The forces are those of its calculated antiferromagnetic order at 0 K.", "The remaining notes are on the crystal's structure and ground state.", "In our tests on oxides of tetravalent or pentavalent Cr, so narrow a gap in r²SCAN with a U was typically a quarter of HSE06's. So it may be several times too narrow, though the only one that we could set against measurement was too wide."]}, "run_times": {"this_property": ["Our DFT code, r²SCAN+U single point, 178 runs (spin-polarised): from 32 s (24 atoms, 192 k-points) to 2.3 min (48 atoms, 96 k-points) on 16 vCPUs, summing to 4.3 h.", "Our DFT code, PBEsol+U single point, 3 runs (24 atoms, spin-polarised): from 9 s (45 k-points) to 21 s (128 k-points) on 16 vCPUs (AMD EPYC), summing to 40 s.", "Our DFT code, PBEsol+U single point, 2 runs (24 atoms, 16 k-points, spin-polarised, light settings): 8 to 10 s each on 4 vCPUs (AMD EPYC).", "Our DFT code, PBEsol+U search for the lowest filling of the orbitals, 2 runs (24 atoms, 12 k-points, spin-polarised, light settings): 8 to 63 s each on 4 vCPUs (AMD EPYC).", "Our DFT code, PBEsol+U relaxation (24 atoms, 72 k-points, spin-polarised, 7 steps): 35 s on 16 vCPUs (AMD EPYC).", "Our DFT code, PBEsol+U single point with band energies, 2 runs (24 atoms, 128 k-points, spin-polarised): 23 s (bands at 14 k-points) and 40 s (bands at 232 k-points) on 16 vCPUs (AMD EPYC).", "Our DFT code, PBEsol+U DFPT permittivity and Born charges with their ground state (24 atoms, 128 k-points, further k-points of its own for the field's response, spin-polarised): 2.9 min on 16 vCPUs (AMD EPYC).", "phonopy, phonon spectrum and thermal properties from given force constants (12 atoms): 5 s on 4 vCPUs (AMD EPYC).", "phonopy, phonon density of states from given force constants (12 atoms): 2 s on 4 vCPUs (AMD EPYC).", "phonopy, phonon dispersion from given force constants (12 atoms): 2 s on 4 vCPUs (AMD EPYC).", "Together these used 70 vCPU-hours."]}}